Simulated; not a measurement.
{"formula": "InSnPo", "space_group": "R-3m", "property": "band gap", "method": {"name": "HSE06, without phonons or spin–orbit coupling, but for the values that name the coupling", "program": "dft", "known_error": "In our tests HSE06 closed several narrow gaps, of up to 0.3 eV, and an optical one of 0.75 eV. A zero can also be false where the real crystal has a lower symmetry."}, "notes": ["The calculation keeps the crystal's symmetry, so it could miss a gap that needs orbitals or charges to order, or atoms to pair.", "The change that spin–orbit coupling makes to the gap is from HSE06 made self-consistent with it.", "A gap that the coupling opens usually lies between inverted bands.", "The remaining notes are on the crystal's structure and ground state.", "Nearly all the compounds of Po from which the hull is built are copies of like elements' compounds, so a missing competing phase is likelier than usual.", "The ground state's two gaps alone don't show whether spin–orbit coupling has inverted the bands."], "caution": "The crystal's structure or ground state is in some doubt; see the notes after the results.", "structure": {"cell": {"a": 4.517, "c": 37.938}, "sites": [["In", "6c", 0, 0, 0.2466], ["Sn", "6c", 0, 0, 0.3203], ["Po", "6c", 0, 0, 0.1234]], "relaxed_in": "r²SCAN+rVV10", "starting_structure": "a guess, made by putting other elements into a structure that a learned potential had relaxed, and scaling its cell"}, "values": {"band_gap_eV": 0.0, "band_gap_with_spin_orbit_eV": 0.13}, "ground_state": {"method": "r²SCAN+rVV10", "program": "dft", "energy_above_hull_meV_per_atom": 4, "band_gap_eV": 0.0, "band_gap_with_spin_orbit_eV": 0.14, "magnetic_order": "none"}, "notes_on_the_results": {"notes": ["The bands touch, cross or nearly do, so any gap is under 0.05 eV.", "The band edges aren't followed once the gap has closed, so how far the bands overlap or have crossed is unknown.", "The remaining notes are on the crystal's structure and ground state.", "The ground state's bands, in r²SCAN+rVV10, touch or overlap only slightly, and that functional can close a real gap."]}, "run_times": {"this_property": ["HSE06 single point with band energies (6 atoms, 100 k-points, bands at 4 k-points): 63 s on 16 vCPUs (Intel Xeon).", "HSE06+SOC single point with band energies, 4 runs (6 atoms, 100 k-points): from 6.7 min (bands at 4 k-points) to 27 min (bands at 18 k-points) on 32 vCPUs, summing to 73 min.", "Together these used 39 vCPU-hours."]}}